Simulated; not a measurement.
{"formula": "Nb2Se3", "space_group": "P2_1/m", "property": "electric field gradients and quadrupole couplings", "method": {"name": "r²SCAN", "program": "dft", "known_error": "In our tests on 74 crystals, 83 quadrupole couplings of various elements lay typically 10% from the measured ones, and within 25% four times in five, though small ones can be far off."}, "notes": ["The gradients are for atoms at rest. Vzz is the tensor's principal value of largest size. A coupling is the size of eQVzz/h, for the isotope's tabulated quadrupole moment Q (Stone, IAEA, INDC(NDS)-0833, 2021). A site's number counts its element's sites in the structure's order."], "caution": "Some of these results are doubtful; see the notes after them.", "values": {"sites": {"Nb1": {"Vzz_1e21_V_per_m2": -5.45, "asymmetry": 0.7, "Vzz_axis": "at 17° to its shortest bond (to Se)", "isotope": "93Nb", "quadrupole_coupling_size_MHz": 42.1, "highest_NQR_line_MHz": 6.74}, "Nb2": {"Vzz_1e21_V_per_m2": 2.46, "asymmetry": 0.75, "Vzz_axis": "at 84° to its shortest bond (to Se)", "isotope": "93Nb", "quadrupole_coupling_size_MHz": 19.0, "highest_NQR_line_MHz": 3.02}, "Se1": {"Vzz_1e21_V_per_m2": 4.52, "asymmetry": 0.5}, "Se2": {"Vzz_1e21_V_per_m2": -6.09, "asymmetry": 0.02}, "Se3": {"Vzz_1e21_V_per_m2": -3.13, "asymmetry": 0.33}}}, "structure": {"cell": {"a": 6.599, "b": 3.472, "c": 9.295, "beta": 104.2}, "sites": [["Nb", "2e", 0.1149, 0.25, 0.1342], ["Nb", "2e", 0.3216, 0.25, 0.5022], ["Se", "2e", 0.5251, 0.25, 0.2981], ["Se", "2e", 0.7303, 0.25, 0.0121], ["Se", "2e", 0.9667, 0.25, 0.6578]], "relaxed_in": "r²SCAN", "starting_structure": "a measured one from the Crystallography Open Database"}, "ground_state": {"method": "r²SCAN", "program": "dft", "energy_above_hull_meV_per_atom": 38, "magnetic_order": "none"}, "notes_on_the_results": {"notes": ["By Löwdin's projections, Nb1's d orbitals hold 4.19 electrons, and dxy + dx²−y² − (dxz + dyz)/2 − dz² is −0.25, with z along the axis of Vzz; Nb2's d orbitals hold 4.21 electrons, and dxy + dx²−y² − (dxz + dyz)/2 − dz² is −0.04, with z along the axis of Vzz. These counts move charge from anions to cations, so they compare only between sites with like neighbours, and to about 0.03 electron. A positive imbalance makes Vzz more positive, but uneven p orbitals, which aren't counted, often outweigh it.", "At Se1, Se2 and Se3, a coarser mesh of k-points may change the gradient by up to a quarter, or by 0.04 × 10²¹ V/m² where it is small."]}, "run_times": {"this_property": ["r²SCAN single point with electric field gradients, 2 runs (10 atoms): 16 s (910 k-points) and 33 s (1,950 k-points) on 16 vCPUs (AMD EPYC).", "r²SCAN single point (10 atoms, 440 k-points): 12 s on 16 vCPUs (AMD EPYC).", "Together these used 16 vCPU-minutes."]}}